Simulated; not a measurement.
{"formula": "Na5Gd4Si4O16F", "space_group": "I-4", "property": "Mössbauer parameters", "of": {"nucleus": "155Gd"}, "method": {"name": "r²SCAN", "program": "dft", "known_error": "In our tests its isomer shifts missed 17 measured ones by 0.02 mm/s on average, of a range of 0.7."}, "notes": ["The parameters are for atoms at rest. Velocities are for the γ ray of 86.5 keV. The coupling is eQVzz, for the ground level's tabulated quadrupole moment Q of +1270 mb (Stone, IAEA, INDC(NDS)-0833, 2021).", "The isomer shift is against a source in SmPd₃, from the density at the nucleus by a straight line that is fitted to the measured shifts of 17 sites. Thirteen of those sites are in closely related silicides, and none is in an oxide. In our tests on three metals, Vzz was 0.4 to 1.6 times the measured one.", "Spin–orbit coupling is left out, which can move the gradients at and beside Gd. In our tests it moved some heavy elements' by next to nothing, and Bi's in Bi₂Se₃ by over half.", "The gradients are those of the magnetic state, whose order, uneven filling of the orbitals or slight distortion can give a site a gradient or an asymmetry that the structure's symmetry forbids.", "The remaining notes are on the crystal's structure and ground state.", "The gap in r²SCAN is typically 20 to 30% too narrow, by our tests.", "r²SCAN can choose the wrong magnetic order, or give one to a crystal that really has none."], "caution": "The crystal's structure or ground state is in some doubt; see the notes after the results.", "values": {"sites": {"Gd": {"isomer_shift_mm_per_s": 0.56, "quadrupole_coupling_mm_per_s": -5.57, "Vzz_1e21_V_per_m2": -12.7, "asymmetry": 0.47, "Vzz_axis": "at 32° to its shortest bond (to O)"}}}, "structure": {"cell": {"a": 11.689, "c": 5.439}, "sites": [["Na", "2a", 0, 0, 0], ["Na", "8g", 0.0889, 0.3943, 0.4875], ["Gd", "8g", 0.1159, 0.8169, 0.4768], ["Si", "8g", 0.1031, 0.2474, 0.9893], ["O", "8g", 0.0345, 0.2101, 0.7413], ["O", "8g", 0.0482, 0.1851, 0.2287], ["O", "8g", 0.1079, 0.386, 0.0217], ["O", "8g", 0.2032, 0.7658, 0.062], ["F", "2b", 0, 0, 0.5]], "relaxed_in": "r²SCAN", "starting_structure": "a calculated one from the Materials Project"}, "ground_state": {"method": "r²SCAN", "program": "dft", "energy_above_hull_meV_per_atom": 0, "magnetic_order": "antiferromagnetic", "kind_of_order_is_decided_in_this_method": false}, "notes_on_the_results": {"notes": ["No hyperfine field is given, since in our tests at Eu and Gd its contact part was 3 to 8 times the whole measured field.", "The remaining notes are on the crystal's structure and ground state.", "The magnetic order is undecided, since the lowest states are too close to rank with confidence."]}, "run_times": {"this_property": ["r²SCAN single point with electric field gradients (30 atoms, 160 k-points, spin-polarised): 93 s on 16 vCPUs (AMD EPYC)."]}}